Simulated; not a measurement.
{"formula": "CaCuZnSi2", "space_group": "I-4m2", "property": "optical response and colour of a metal", "method": {"name": "r²SCAN", "program": "dft", "known_error": "In our tests on 21 metals, its reflectance near 633 nm missed the measured one by 4 percentage points in the median, but by 19 to 28 in copper, TiN and AuAl₂, and in an earlier test by 38 in VN."}, "notes": ["The spectrum is that of independent particles, without local fields or spin–orbit coupling. The free electrons' damping isn't calculated, but taken as 0.1 eV. The transitions between bands are smeared by 0.1 eV, and their lifetimes, which would smooth peaks and dips, are left out.", "A reflectance is a flat surface's at normal incidence, and the colour is that of its mirror reflection in daylight. They and ε are means over polarisations. The film is free-standing and has that mean ε, and the sunlight is AM1.5G. The sphere is far smaller than the wavelength, and a value for a range is a mean over photon energy. The dip is the lowest clear local minimum from 390 to 750 nm, and its place is only rough.", "r²SCAN puts the filled d bands of Cu too high, so any transitions from them begin too low, in a true metal by some tenths of an eV.", "The lowest plasmon is taken as the first energy at which ε₁ rises through zero with an ε₂ under 2, or under 5 if that zero is sharp. The strongest peak of energy loss can lie far higher. Over 8 eV ε₁ often grazes zero, so the plasmon can be many eV wide, and another zero could have counted. Its energy hasn't been tested against measurement."], "values": {"unscreened_plasma_energy_of_free_electrons_eV": 4.96, "least_unscreened_plasma_energy_over_polarisations_eV": 4.45, "polarisation_of_plasmon_and_onset": "across c", "lowest_plasmon_eV": 15.31, "interband_onset_eV": null, "reflectance_percent": {"450 nm": 45, "550 nm": 43, "633 nm": 41, "650 nm": 42}, "permittivity_at_633_nm": {"ε1": 4.7, "ε2": 15}, "dip_in_reflectance": {"wavelength_nm": 610, "reflectance_percent": 41}, "interband_ε2": {"0.5 eV": 8.3, "0.75 eV": 7.8, "1 eV": 10, "1.25 eV": 9.3, "1.5 eV": 13, "2 eV": 15, "3 eV": 19, "5 eV": 7.4}, "colour_CIELAB": {"L*": 71, "a*": 1, "b*": -4, "C*": 4}, "sunlight_absorbed_by_an_opaque_piece_percent": 50, "daylight_through_a_10_nm_film_percent": 31, "width_of_hyperbolic_range_eV": 0.0, "absorption_of_a_small_sphere_in_water_um2_per_um3": {"400 to 700 nm": 11, "700 to 1350 nm": 8.7}, "mean_interband_ε2_from_800_to_2500_nm": 9.5}, "structure": {"cell": {"a": 4.061, "c": 10.181}, "sites": [["Ca", "2a", 0, 0, 0], ["Cu", "2c", 0, 0.5, 0.25], ["Zn", "2d", 0, 0.5, 0.75], ["Si", "4e", 0, 0, 0.3847]], "relaxed_in": "r²SCAN", "starting_structure": "a calculated one from the Open Quantum Materials Database"}, "ground_state": {"method": "r²SCAN", "program": "dft", "energy_above_hull_meV_per_atom": 0, "magnetic_order": "none"}, "notes_on_the_results": {"notes": ["The free electrons' plasma energy is 4.96 eV (5.2 across c and 4.5 along c). The plasmon is given for light polarised across c, where the crystal conducts best. That polarisation's ε₁ first rises through zero at 1.42 eV, but with an ε₂ of 8.4 that is too damped to count as a plasmon. The lowest zero that is sharp, or has little loss, is the plasmon at 15.31 eV.", "Up to 8 eV, the mean ε₂ of the transitions between bands has local peaks of 18 at 1.7 eV and 19 at 3.1 eV. For light polarised across c, the ε₂ of the transitions between bands is already over 1 at 0.3 eV, the lowest energy that is looked at, so no onset is given. A clear window, in which it stays under 1 just above the plasmon, is looked for only where the plasmon lies under 5 eV.", "At 633 nm, by axis, ε is 5.3 + 8.6i across c and 3.4 + 29i along c. Depending on the polarisation, it reflects 33% across c and 58% along c, a contrast of 25 points.", "Between 0.5 and 5 eV, a small sphere of it in water absorbs with its most prominent peak at 1.35 eV, where its cross-section for each volume is 12 μm² per μm³ and ε is −1.8 + 8.6i for the polarisation that absorbs most. By 5 eV that cross-section has risen further, to 72. The sphere's plasmon needs ε₁ near −3.5 and a small ε₂.", "From 0.83 eV to 1.42 eV, ε₁ is negative for one polarisation and positive for another, and that is the widest of several such stretches. But to count as hyperbolic it has to be larger in size than ε₂ in both, and no such range is 0.05 eV wide. Within that stretch it comes nearest at 0.96 eV, where ε is −15 + 15i across c and 8.6 + 8.4i along c."]}, "run_times": {"this_property": ["r²SCAN single point with independent-particle optics (5 atoms, 864 k-points, 31 empty bands): 4.8 min on 4 vCPUs (AMD EPYC)."]}}